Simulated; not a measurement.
{"formula": "Co3InSnS2", "space_group": "R-3m", "property": "optical response and colour of a metal", "method": {"name": "r²SCAN", "program": "dft", "known_error": "In our tests on 21 metals, its reflectance near 633 nm missed the measured one by 4 percentage points in the median, but by 19 to 28 in copper, TiN and AuAl₂, and in an earlier test by 38 in VN."}, "notes": ["The spectrum is that of independent particles, without local fields or spin–orbit coupling. The free electrons' damping isn't calculated, but taken as 0.1 eV. The transitions between bands are smeared by 0.1 eV, and their lifetimes, which would smooth peaks and dips, are left out.", "A reflectance is a flat surface's at normal incidence, and the colour is that of its mirror reflection in daylight. They and ε are means over polarisations. The film is free-standing and has that mean ε, and the sunlight is AM1.5G. The sphere is far smaller than the wavelength, and a value for a range is a mean over photon energy. The dip is the lowest clear local minimum from 390 to 750 nm, and its place is only rough.", "The remaining notes are on the crystal's structure and ground state.", "A crystal with this formula and space group has been made, but this one began from another, predicted structure, and needn't have the same arrangement of atoms.", "r²SCAN puts the magnetic metals Cr, Fe and Co too low in energy beside many of their compounds, so this crystal's energy above the hull may be too high."], "caution": "Some of these results are doubtful; see the notes after them.", "values": {"unscreened_plasma_energy_of_free_electrons_eV": null, "polarisation_of_plasmon_and_onset": "none, as they are those of the mean ε", "lowest_plasmon_eV": null, "interband_onset_eV": null, "reflectance_percent": {"450 nm": 41, "550 nm": 41, "633 nm": 43, "650 nm": 44}, "permittivity_at_633_nm": {"ε1": 5.8, "ε2": 14}, "dip_in_reflectance": {"wavelength_nm": 480, "reflectance_percent": 39}, "interband_ε2": {"0.5 eV": 14, "0.75 eV": 38, "1 eV": 34, "1.25 eV": 20, "1.5 eV": 17, "2 eV": 13, "3 eV": 13, "5 eV": 8.2}, "colour_CIELAB": {"L*": 70, "a*": 1, "b*": 0, "C*": 1}, "sunlight_absorbed_by_an_opaque_piece_percent": 53, "daylight_through_a_10_nm_film_percent": 33, "width_of_hyperbolic_range_eV": 0.0, "absorption_of_a_small_sphere_in_water_um2_per_um3": {"400 to 700 nm": 12, "700 to 1350 nm": 5.3}, "mean_interband_ε2_from_800_to_2500_nm": 27}, "structure": {"cell": {"a": 5.336, "c": 13.134}, "sites": [["Co", "9d", 0.5, 0, 0.5], ["In", "3b", 0, 0, 0.5], ["Sn", "3a", 0, 0, 0], ["S", "6c", 0, 0, 0.2787]], "relaxed_in": "r²SCAN", "starting_structure": "a calculated one from the Open Quantum Materials Database"}, "ground_state": {"method": "r²SCAN", "program": "dft", "energy_above_hull_meV_per_atom": 62, "magnetic_order": "none"}, "notes_on_the_results": {"notes": ["In this method it is a semimetal, whose few free carriers depend on how the Fermi level is smeared. Their plasma energy comes out about 0.9 eV (1.0 across c and 0.9 along c), which is too rough to count as a value, and the plasmon gets none either.", "Up to 8 eV, the mean ε₂ of the transitions between bands has local peaks of 46 at 0.9 eV, 15 at 3.4 eV and 9.8 at 6.5 eV. It is already over 1 at 0.3 eV, the lowest energy that is looked at, so no onset is given.", "At 633 nm, by axis, ε is 4.6 + 17i across c and 8.1 + 9.0i along c. Depending on the polarisation, it reflects 47% across c and 35% along c, a contrast of 12 points.", "The absorption of a small sphere of it in water has no strong, clear peak between 0.5 and 5 eV, but rises to 55 μm² per μm³ by 5 eV. The sphere's plasmon needs ε₁ near −3.5 and a small ε₂.", "From 3.65 eV to 4.35 eV, ε₁ is negative for one polarisation and positive for another, and that is the widest of several such stretches. But to count as hyperbolic it has to be larger in size than ε₂ in both, and no such range is 0.05 eV wide. Within that stretch it comes nearest at 3.92 eV, where ε is −4.1 + 11i across c and 10 + 17i along c.", "The remaining notes are on the crystal's structure and ground state.", "Another structure of this formula, one from the Materials Project in space group R-3m too but with its atoms arranged differently, lies 28 meV per atom below the crystal."]}, "run_times": {"this_property": ["r²SCAN single point with independent-particle optics (7 atoms, 8×8×8 k-mesh, 94 bands, k·p interpolation between the k-points): 64 s on 4 vCPUs (AMD EPYC)."]}}